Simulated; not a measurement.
{"conductor": "Al3Sc (L12)", "space_group": "Pm-3m (221)", "shape": "a free-standing (111) film", "atoms_in_the_bare_cut's_repeat": "Al15Sc5", "cover_on_the_upper_face": "Cl", "nominal_thickness_nm_at_r²SCAN's_lattice": 1.18, "series": ["The (111) films of Al3Sc (L12), with Cl on the upper face", "Covers on the 1.18 nm (111) film of Al3Sc (L12)"], "about": "The ballistic conductance counts the channels that are open along the current, with the atoms at rest. It's the most that this perfect periodic structure could pass, with ideal contacts, and isn't a resistivity: a real line conducts far less once it's longer than a mean free path, and roughness can scatter its surface's states most.", "method": "Plane-wave PAW DFT in VASP, in r²SCAN, PBEsol and RPBE, at 450 eV, with the datasets Al, Cl and Sc_sv, about 13 Å of vacuum and no dipole correction. The structure is r²SCAN's, and in PBEsol and RPBE it's scaled evenly to that method's own bulk volume, without being relaxed again. The self-consistent run, which gives the work function, has a Gaussian smearing of 0.06 eV, and k-points that span 60 Å or more. In its fixed potential we took the bands and their slopes at 130 k-points in r²SCAN. Our own script then continued each level linearly across its cell of that mesh, found the chemical potential at 300 K, and averaged the number of open channels over the electrons' energies. The bulk's values are calculated likewise, along the same direction. The nominal thickness is that of a layer that holds the conductor's atoms at the bulk's mean volume for an atom. The adsorption energy is over the bare film and half of a molecule of Cl2, at 0 K and with no zero-point energy, so a negative one binds. 1 fΩ m² is 10⁻¹⁵ Ω m², and one quantum is 77.5 µS.", "structure_found_by": "It's a flat cut through the crystal. It keeps r²SCAN's bulk lattice along its plane, in the shortest repeat. PBEsol relaxed all its atoms, both as cut and from a shaken start with no symmetry. The shaken one ended no lower, to within 7 meV, so r²SCAN then relaxed the other. Longer repeats and other packings weren't searched, so it needn't be the lowest form, and a real film might reconstruct or break up. One Cl atom in each repeat was then set on the upper face at 6 places in turn, and the whole film was shaken and relaxed in PBEsol. Those ended up to 0.40 eV apart, and r²SCAN relaxed the lowest, in any symmetry that it nearly had and that cost it no energy. Other coverages, other orders and starts beneath the face weren't tried. The cover has one atom in each repeat of the bare film, or 3.5 per nm². It's perfectly ordered, so it changes the bands but scatters nothing. Its atoms lie 5.8 Å apart, in rows that are 5.0 Å apart and run at 0° to [10-1] and 90° to [1-21]. r²SCAN's relaxation has 0.1 eV of smearing, and k-points that span 40 Å or more. With those it also tried a start with parallel moments and one with mixed signs. No moment of 0.1 μB stayed that lowers the cell by 3 meV, so the final runs start with no spin.", "tests": "Our sums gave free electrons' exact conductance within 1% in one, two and three dimensions, but they can miscount at a node or a small gap, usually upwards, unless the mesh there is very fine. Several metals' bulk conductances are within about 1% of those that a second code, our DFT code, gave by another method, and CoSi's and CuAl2's within 3%. A finer mesh moved most tested bulks' by at most about 1%. In seven films, of Cu, Ru, Mo, NiAl, MoP, CoSi and NbAs, a cutoff of 600 eV, 5 Å more vacuum, denser k-points or a finer mesh for the bands moved r²SCAN's conductance by at most 1.1%, its excess energy by 0.4% and its work function by 0.03 eV (0.7%). ", "lab_check": "The conductance hasn't been checked against measurements. The work functions missed our check, on 24 clean faces of ten elements, in films of 1.5 nm or more, against Derry, Kern and Worth's recommended values (as arXiv:1902.07811 quotes them). On average r²SCAN's were 0.28 eV (5.9%) off, PBEsol's 0.20 eV (4.2%) and RPBE's 0.41 eV (8.7%), mostly too low, where our mark was 5%. Their changes between faces were 38 to 43% off, against a mark of 35%, though about 89% had the right sign.", "results": {"r²SCAN": {"ballistic_conductance_along": {"[10-1]": {"in_quanta_of_2e2_over_h_per_nm_of_width": 4.3, "per_area_of_the_cross_section_per_fOhm_m2": 0.282, "the_bulk's_per_fOhm_m2": 0.571, "over_the_bulk's": 0.494, "over_the_bare_film's": 0.83, "quanta_with_the_chemical_potential_shifted_by_eV": {"-0.2": 5.16, "-0.1": 4.44, "+0.1": 4.08, "+0.2": 3.94}, "conductivity_over_the_bulk's_if_all_states_had_one_lifetime": 0.214}, "[1-21]": {"in_quanta_of_2e2_over_h_per_nm_of_width": 4.2, "per_area_of_the_cross_section_per_fOhm_m2": 0.276, "the_bulk's_per_fOhm_m2": 0.562, "over_the_bulk's": 0.491, "over_the_bare_film's": 0.813, "quanta_with_the_chemical_potential_shifted_by_eV": {"-0.2": 5.15, "-0.1": 3.98, "+0.1": 4.31, "+0.2": 4.63}, "conductivity_over_the_bulk's_if_all_states_had_one_lifetime": 0.182}}, "density_of_states_at_the_chemical_potential_per_eV_and_atom_of_the_conductor": 0.412, "the_bulk's_density_of_states": 0.291, "mean_of_the_two_faces'_work_functions_eV": 4.44, "adsorption_energy_eV_per_atom": -2.57}, "PBEsol": {"lengths_scaled_by": 0.9967, "ballistic_conductance_along": {"[10-1]": {"in_quanta_of_2e2_over_h_per_nm_of_width": 4.46, "per_area_of_the_cross_section_per_fOhm_m2": 0.294, "the_bulk's_per_fOhm_m2": 0.576, "over_the_bulk's": 0.509, "over_the_bare_film's": 0.841, "quanta_with_the_chemical_potential_shifted_by_eV": {"-0.2": 5.35, "-0.1": 4.57, "+0.1": 4.16, "+0.2": 4.14}, "conductivity_over_the_bulk's_if_all_states_had_one_lifetime": 0.217}, "[1-21]": {"in_quanta_of_2e2_over_h_per_nm_of_width": 4.3, "per_area_of_the_cross_section_per_fOhm_m2": 0.283, "the_bulk's_per_fOhm_m2": 0.567, "over_the_bulk's": 0.5, "over_the_bare_film's": 0.811, "quanta_with_the_chemical_potential_shifted_by_eV": {"-0.2": 5.48, "-0.1": 4.07, "+0.1": 4.41, "+0.2": 4.91}, "conductivity_over_the_bulk's_if_all_states_had_one_lifetime": 0.184}}, "density_of_states_at_the_chemical_potential_per_eV_and_atom_of_the_conductor": 0.451, "the_bulk's_density_of_states": 0.31, "mean_of_the_two_faces'_work_functions_eV": 4.41, "adsorption_energy_eV_per_atom": -2.45}, "RPBE": {"lengths_scaled_by": 1.0122, "ballistic_conductance_along": {"[10-1]": {"in_quanta_of_2e2_over_h_per_nm_of_width": 4.29, "per_area_of_the_cross_section_per_fOhm_m2": 0.278, "the_bulk's_per_fOhm_m2": 0.562, "over_the_bulk's": 0.496, "over_the_bare_film's": 0.813, "quanta_with_the_chemical_potential_shifted_by_eV": {"-0.2": 5.32, "-0.1": 4.43, "+0.1": 4.03, "+0.2": 4.05}, "conductivity_over_the_bulk's_if_all_states_had_one_lifetime": 0.214}, "[1-21]": {"in_quanta_of_2e2_over_h_per_nm_of_width": 4.13, "per_area_of_the_cross_section_per_fOhm_m2": 0.268, "the_bulk's_per_fOhm_m2": 0.556, "over_the_bulk's": 0.482, "over_the_bare_film's": 0.786, "quanta_with_the_chemical_potential_shifted_by_eV": {"-0.2": 5.54, "-0.1": 4.04, "+0.1": 4.27, "+0.2": 4.84}, "conductivity_over_the_bulk's_if_all_states_had_one_lifetime": 0.181}}, "density_of_states_at_the_chemical_potential_per_eV_and_atom_of_the_conductor": 0.452, "the_bulk's_density_of_states": 0.328, "mean_of_the_two_faces'_work_functions_eV": 4.3, "adsorption_energy_eV_per_atom": -2.17}}, "agreement_on_the_conductance_per_area": {"[10-1]": {"range_across_methods_as_percent_of_their_mean": 5, "it_is": "below the bulk's in every method"}, "[1-21]": {"range_across_methods_as_percent_of_their_mean": 5, "it_is": "below the bulk's in every method"}}, "inside_the_film": {"about": "In r²SCAN. The shares of the conductance along [10-1] weigh each state by its projections on the atoms' spheres, which favour d orbitals.", "layers": 5, "spacings_of_the_top_layers_in_the_bulk_and_here_A": [[2.359, 2.382], [2.359, 2.377], [2.359, 2.387]], "the_cover": {"atoms_per_nm2": 3.5, "height_over_the_conductor's_highest_atom_A": 1.9, "bonds_within_1.25_times_its_shortest_A": {"Al": [2.35], "Sc": [2.55]}, "percent_of_the_conductance": 1.8}, "percent_of_the_conductance_by_layer_from_the_top": [["Al3Sc", 22.3], ["Al3Sc", 17.1], ["Al3Sc", 15.6], ["Al3Sc", 20.1], ["Al3Sc", 23.1]]}, "structure_in_r²SCAN": {"repeat_A": [[5.7793, 0.0, 0.0], [2.8897, 5.005, 0.0]], "currents'_directions": {"[10-1]": [1.0, 0.0, 0.0], "[1-21]": [0.0, -1.0, 0.0]}, "atoms_A": [["Al", 7.229, 4.092, 7.339], ["Al", 5.807, 1.636, 7.344], ["Al", 4.381, 4.091, 7.34], ["Sc", 2.915, 1.605, 7.494], ["Al", 4.382, 2.454, 9.788], ["Al", 2.916, -0.083, 9.783], ["Al", 1.441, 2.461, 9.778], ["Sc", 0.027, -0.061, 9.857], ["Al", 1.479, 0.779, 12.185], ["Al", 2.916, 3.275, 12.186], ["Al", 4.366, 0.776, 12.201], ["Sc", 5.811, 3.284, 12.182], ["Al", 7.191, 4.089, 14.622], ["Al", 5.788, 1.569, 14.524], ["Al", 4.364, 4.13, 14.558], ["Sc", 2.912, 1.637, 14.558], ["Al", 4.525, 2.39, 16.862], ["Al", 2.841, -0.068, 16.91], ["Al", 1.411, 2.314, 17.052], ["Sc", 0.004, -0.162, 16.965], ["Cl", 2.338, 3.339, 18.948]]}, "run_times": ["r²SCAN relaxation of a bulk crystal, in VASP (4 atoms): 21 s on 16 vCPUs (AMD EPYC).", "r²SCAN bands of a bulk crystal, in VASP (4 atoms): 249 s on 32 vCPUs (Intel Xeon).", "PBEsol relaxation of a bulk crystal, in VASP, 2 runs (4 atoms): 11 to 19 s each on 16 vCPUs (AMD EPYC).", "PBEsol bands of a bulk crystal, in VASP (4 atoms): 132 s on 32 vCPUs (AMD EPYC).", "RPBE relaxation of a bulk crystal, in VASP, 2 runs (4 atoms): 11 to 17 s each on 16 vCPUs (AMD EPYC).", "RPBE bands of a bulk crystal, in VASP (4 atoms): 50 s on 32 vCPUs (AMD EPYC).", "PBEsol relaxation of a film, in VASP, 9 runs (20 to 21 atoms): 127 to 1,443 s each on 32 vCPUs (AMD EPYC, Intel Xeon).", "r²SCAN relaxation of a film, in VASP, 2 runs (20 to 21 atoms): 319 to 1,366 s each on 32 vCPUs (AMD EPYC).", "r²SCAN single point of a film, in VASP, 5 runs (20 to 21 atoms): 277 to 1,546 s each on 32 vCPUs (AMD EPYC, Intel Xeon).", "r²SCAN bands of a film, in VASP, 2 runs (20 to 21 atoms): 994 to 3,572 s each on 32 vCPUs (AMD EPYC).", "r²SCAN single point of a bulk crystal, in VASP (4 atoms): 198 s on 16 vCPUs (AMD EPYC).", "PBEsol bands of a film, in VASP, 2 runs (20 to 21 atoms): 311 to 1,649 s each on 32 vCPUs (AMD EPYC).", "PBEsol single point of a bulk crystal, in VASP (4 atoms): 56 s on 16 vCPUs (AMD EPYC).", "RPBE bands of a film, in VASP, 2 runs (20 to 21 atoms): 359 to 1,462 s each on 32 vCPUs (AMD EPYC, Intel Xeon).", "RPBE single point of a bulk crystal, in VASP (4 atoms): 57 s on 16 vCPUs (Intel Xeon).", "PBEsol relaxation of a film, in VASP, which ended unfinished (21 atoms): 1,519 s on 32 vCPUs (AMD EPYC).", "r²SCAN relaxation of a molecule, in VASP, 2 runs (2 atoms): 20 to 36 s each on 16 vCPUs (Intel Xeon).", "r²SCAN single point of a molecule, in VASP (2 atoms): 18 s on 16 vCPUs (AMD EPYC).", "PBEsol single point of a film, in VASP (20 atoms): 139 s on 32 vCPUs (AMD EPYC).", "PBEsol relaxation of a molecule, in VASP, 2 runs (2 atoms): 10 to 11 s each on 16 vCPUs (Intel Xeon).", "PBEsol single point of a molecule, in VASP (2 atoms): 6 s on 16 vCPUs (Intel Xeon).", "RPBE single point of a film, in VASP (20 atoms): 87 s on 32 vCPUs (AMD EPYC).", "RPBE relaxation of a molecule, in VASP, 2 runs (2 atoms): 8 to 14 s each on 16 vCPUs (AMD EPYC).", "RPBE single point of a molecule, in VASP (2 atoms): 9 s on 16 vCPUs (AMD EPYC)."]}